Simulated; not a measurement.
{"property": "capture of carriers at a defect's level", "host": "zinc-blende GaAs", "formula": "GaAs", "space_group": "F-43m", "defect": "Be on a site of Ga next to Ga on a site of As", "symbol": "Be_Ga–Ga_As", "level": "(+1/0)", "series": ["Capture at the levels of Be_Ga–Ga_As in zinc-blende GaAs", "Capture at the (+1/0) level of Be_Ga in zinc-blende GaAs, alone and with a neighbouring defect", "Capture at the (+1/0) level of Ga_As in zinc-blende GaAs, alone and with a neighbouring defect"], "method": "Every value is calculated by DFT, and not measured, in our plane-wave PAW DFT code. Each is under its method's name: the screened hybrid HSE06; DD-r²SCAN, which is r²SCAN with a share of 1/ε∞ = 0.086 of unscreened exact exchange; the middle-range hybrid HISS; or plain r²SCAN, whose gap is too narrow. The cell has 216 sites, on r²SCAN's lattice, with one mean-value k-point and smooth cutoffs centred on 300 eV (HSE06 and HISS) and 360 eV (DD-r²SCAN and r²SCAN). The defect's runs and the band edges take large frozen cores for As. Each charge's start came from a search of many sites, shapes and spins in r²SCAN and HSE06, on an earlier build. HSE06 relaxed those starts. To find two states that a downhill path joins, one charge's structure is then given the other charge and relaxed. Each method relaxed both states at those spins, and followed each along the line through the minima, with closed shells kept unpolarised. Lower electronic states were searched for at both minima's structures, and not at the other points. The points take a looser SCF tolerance than the default, which moved a test's energy by under 0.2 meV. Where the carrier leaves its orbital on the defect, the difference of the two curves is extended as a straight line. Levels have Kumagai and Oba's correction (Phys. Rev. B 89, 195205), and count from that method's own band edges. The ions beyond the cell are added, as a second vibration that a point charge displaces, to the relaxation energies, Huang–Rhys factors, light, barriers and cross-sections. Cross-sections follow Alkauskas, Yan and Van de Walle (Phys. Rev. B 90, 075202), on each method's anharmonic curves. All take HSE06's electron–phonon coupling with the bands within 26 meV of the edge, uncorrected for the cell's charge, and a point charge's Sommerfeld factor at HSE06's harmonic mean mass. That analysis is by our own code. There is no spin–orbit coupling, dispersion term, vibrational entropy or narrowing of the gap by vibrations.", "lab_check": {"result": "This kind missed most of the marks that were set before it was compared with measurements. Only its levels passed. The figures are HSE06's, mostly for Si, Ge and GaN, and no gate oxide or silicon nitride was checked.", "levels": "Passed in HSE06 and DD-r²SCAN, and missed in the other two. 55 of 57 were found, and missed by 0.13 eV on average (10% of the gap), and by up to 0.67. DD-r²SCAN's missed by 0.13, HISS's by 0.18 and r²SCAN's by 0.28. Differences within a host missed by 0.14 eV, which is 90% of their mean size, though those over 0.2 eV had the right sign in 93% of pairs. The only three in oxides (Ga₂O₃ and ZnO) were all about 0.4 eV too shallow (34 to 71% of their depth). HSE06's gaps of GaN and AlN are 8% too narrow, and the other hybrids' 5 to 16% too wide. Oxides' gaps may be further off.", "relaxation_energies": "Missed. 20 were too large by 0.17 eV on average (53% of the measured mean), as an offset and not a factor, and the other hybrids' were larger still. In GaN about 0.07 eV of that comes from how the measured ones are defined. Changes within a host were good to 28%, and those over 0.1 eV had the right sign in 96% of pairs. Ten phonon energies were 37% too low, largely as they leave out the ions beyond the cell.", "light": "Missed. All 16 energies were too low, by 0.45 eV on average (17%; DD-r²SCAN's missed by 12% and HISS's by 11%) and by up to 1.3 in ZnO, though changes over 0.2 eV within a host all had the right sign. Ten widths in GaN were within 11% on average, but their order was unreliable.", "cross_sections": "Missed badly. 30 of 44 got a value. The 16 that release under three times their relaxation energy were off by a median factor of 10, and by up to 10⁵. The other 14 were off by a median factor of about 6,000, and by up to 10¹⁰ or more, nearly all too low, as were all 7 at attractive centres.", "barriers": "Missed. The cross-sections' own had a value for only 11, which missed by 0.02 eV on average, or as much as their size. Of the 16 classical barriers on the curves, 8 were under 0.1 eV, and the rest were 0.12 to 2.3 eV. So a high barrier or a small cross-section here doesn't show that the real capture is slow."}, "known_error": "A random sample, of 69 levels of 25 defects, was repeated in HSE06 in a cell about twice as large, at one k-point. In gaps over 2 eV the levels moved by 0.3% of the gap on average, the relaxation energies by 1.5% of their mean and the barriers by 5% of theirs. In narrower gaps those were 1.3%, 7% and 27%, the last mostly in a few cases. Cross-sections typically moved under twofold, but at worst by over 10⁵ (in Ge). By the later, fuller set of those repeats, about one in nine distances between the minima, and one in seven Huang–Rhys factors, moved by 10% or more. Searching 26 crossings in all coordinates changed their barriers by about 20% of their mean, and lowered 5 by over 0.1 eV. In a small cell, VASP's HSE06 repeated 172 sums of the two relaxation energies to 0.3% of their mean in the wider gaps, and to 0.5% in the narrower. In one more it ended in another electronic state, and was 55% higher. A barrier that rests on an extended curve is rough. Searching 61 defects again, with three times the random moves, found a lower state at 7 of their 183 stable charges (4%).", "definitions": "Q is the mass-weighted distance along the straight line from the higher charge's minimum (x = 0) to the lower's (x = 1). A charge's relaxation energy is its energy at the other's structure above its own minimum. Its phonon energy is from the cell's curvature along Q about that minimum, and its Huang–Rhys factor counts the phonons in its relaxation. A barrier on the curves is the least classical energy at which the two states meet, with the carrier at its band's edge. Tunnelling or a crossing off the line can make a real activation energy far lower, and a repulsive centre's field adds to it. Marcus's is (released − λ)²/4λ, for the mean relaxation energy λ, where the two are within twofold. A capture is inverted if it releases more than the final charge's relaxation energy. Light's energies are vertical ones, between the level and that band's edge. They're given where they lie in the gap and both charges keep the carrier on the defect, and don't show that it glows. A width is at half height, for a Gaussian. It takes one vibration along the line for all those in the cell, and so is narrower than they would give wherever soft and stiff ones both take part. A cross-section is for direct capture by many phonons alone, into one final structure, and is the coefficient over √(3kT/m), with the density-of-states mass. It leaves out capture through excited or hydrogen-like states, other vibrations, Auger capture and light, so a real one can be far larger. The carrier is taken to be in its band, though many oxides trap holes by themselves. A host's atom between the sites, with an empty site beside it, has sometimes just swung aside by about 1 Å, with its bonds whole. A small v is a vacancy.", "notes_with_values_in_HSE06_unless_they_name_another_method": ["Some of these results are doubtful; see the notes after them."], "band_gap_eV": {"HSE06": 1.35, "DD-r²SCAN": 1.35, "HISS": 1.72, "r²SCAN": 0.96}, "level_above_valence_band_eV": {"HSE06": -0.06, "DD-r²SCAN": -0.18, "HISS": 0.05, "r²SCAN": -0.37}, "distance_between_the_minima_u½Å": {"HSE06": 7.94, "DD-r²SCAN": 7.52, "HISS": 7.15, "r²SCAN": 7.37}, "longest_move_of_an_atom_Å": {"HSE06": 0.69, "DD-r²SCAN": 0.64, "HISS": 0.57, "r²SCAN": 0.65}, "part_of_each_relaxation_energy_from_ions_beyond_the_cell_eV": 0.01, "states": [{"charge": 1, "net_spin_μB": 0, "structure_in_HSE06": "One Be lies 0.51 Å from a 4-fold site of Ga, with 3 As at 2.20 to 2.21 Å and 1 Ga at 2.84 Å. One Ga lies 0.51 Å from a 4-fold site of As, with 2 Ga at 2.45 Å and 1 Be at 2.84 Å. Those two atoms are 2.84 Å apart.", "relaxation_is_a_rough_one_from_an_extended_curve_in": "HSE06, DD-r²SCAN and r²SCAN", "relaxation_energy_eV": {"HSE06": 0.59, "DD-r²SCAN": 0.42, "r²SCAN": 0.41}, "phonon_energy_meV": {"HSE06": 11, "DD-r²SCAN": 11, "r²SCAN": 10}, "Huang_Rhys_factor": {"HSE06": 54.0, "DD-r²SCAN": 38.0, "r²SCAN": 40.0}}, {"charge": 0, "net_spin_μB": 1, "structure_in_HSE06": "One Be lies 0.51 Å from a 4-fold site of Ga, with 3 As at 2.21 Å. One Ga lies on a 4-fold site of As, with 3 Ga at 2.40 to 2.50 Å. Those two atoms are 3.23 Å apart.", "relaxation_energy_eV": {"HSE06": 0.81, "DD-r²SCAN": 0.82, "HISS": 0.81, "r²SCAN": 0.78}, "phonon_energy_meV": {"HSE06": 25, "DD-r²SCAN": 26, "r²SCAN": 25}, "Huang_Rhys_factor": {"HSE06": 32.0, "DD-r²SCAN": 32.0, "r²SCAN": 31.0}}], "electron_capture": {"reaction": "Be_Ga–Ga_As(+1) + e⁻ → Be_Ga–Ga_As(0)", "centre": "attractive", "energy_released_eV": {"HSE06": 1.41, "DD-r²SCAN": 1.52, "HISS": 1.66, "r²SCAN": 1.32}, "barrier_rests_on_an_extended_curve_in": "DD-r²SCAN", "barrier_on_the_curves_eV": {"HSE06": "not found, as the level stops moving", "DD-r²SCAN": "0.2 to 0.3, by where the extension begins", "r²SCAN": "not found, as the level stops moving"}, "Marcus's_barrier_eV": {"HSE06": 0.18, "DD-r²SCAN": 0.33, "r²SCAN": 0.22}, "emitted_light_eV": {"HSE06": 0.6, "DD-r²SCAN": 0.7, "HISS": 0.85, "r²SCAN": 0.54}, "its_width_at_0_K_eV": {"DD-r²SCAN": 0.17}, "no_cross_section": "The curves give none."}, "hole_capture": {"reaction": "Be_Ga–Ga_As(0) + h⁺ → Be_Ga–Ga_As(+1)", "centre": "neutral", "energy_released_eV": {"HSE06": -0.06, "DD-r²SCAN": -0.18, "HISS": 0.05, "r²SCAN": -0.37}, "barrier_rests_on_an_extended_curve_in": "HSE06", "barrier_on_the_curves_eV": {"HSE06": 0.27, "DD-r²SCAN": 0.31, "r²SCAN": 0.42}, "Marcus's_barrier_eV": {"HSE06": 0.21, "DD-r²SCAN": 0.26, "r²SCAN": 0.39}, "absorbed_light_that_frees_the_carrier_eV": {"HSE06": 0.75, "DD-r²SCAN": 0.65, "HISS": 0.86, "r²SCAN": 0.41}, "doubts_on_the_cross_section": "The coupling was taken at a minimum beyond the stretch over which the curves follow one orbital, so it may be another orbital's.", "direct_multiphonon_cross_section_at_300_K_cm²": {"HSE06": 1.3e-18, "DD-r²SCAN": 2.1e-19, "r²SCAN": 1.1e-21}, "its_range_among_the_hybrids_in_decades": 0.8, "in_HSE06": {"coupling_eV_per_u½Å": 0.012, "coupling_taken_at": "Be_Ga–Ga_As(+1)", "Sommerfeld_factor_at_300_K": 1.0, "coefficient_at_300_K_cm³_per_s": 2e-11, "cross_section_cm²": {"150 K": 9.1e-23, "450 K": 2.7e-17}, "its_activation_energy_near_300_K_eV": 0.24}}, "agreement_between_methods": {"the_level_lies": {"outside the gap": "HSE06, DD-r²SCAN and r²SCAN", "in the gap's lower half": "HISS"}, "the_electron's_capture_is": {"inverted": "HSE06, DD-r²SCAN and r²SCAN"}, "the_hole's_capture_is": {"not inverted": "HSE06, DD-r²SCAN and r²SCAN"}, "range_of_λ_among_the_hybrids_as_percent_of_its_mean": 12}, "atoms_in_HSE06": {"orbital_that_takes_the_carrier": "By Löwdin's projections at x = 0.5 and one k-point, which can make like atoms differ, it has 26% on Ga1 (mostly p) and 20% on Ga4 (mostly p), and 14% on the half of the atoms that is furthest from the defect.", "bonds_and_near_distances_that_change_most_Å_from_+1_to_0": ["Ga4–Ga1 3.444 → 2.400", "Ga4–As8 2.396 → 2.488", "As7–Ga6 2.498 → 2.435", "As6–Ga5 2.498 → 2.436", "Ga2–As4 2.401 → 2.462", "Ga3–As5 2.400 → 2.459"], "columns": "atom | place at x = 0, in Å from the defect's middle | move to x = 1, in Å | moments at x = 0 and 1, in μB | Bader charges likewise", "nearest_atoms": ["Be1 | -0.70 0.70 1.01 | -0.01 0.01 -0.02 | 0.00 0.00 | 1.52 1.54", "Ga1 | 0.70 -0.70 -1.01 | 0.47 -0.47 0.19 | 0.00 0.22 | 0.16 0.08", "As1 | -1.76 -0.94 2.02 | 0.02 0.00 0.01 | 0.00 0.01 | -1.13 -1.14", "As2 | 0.94 1.76 2.02 | 0.00 -0.02 0.01 | 0.00 0.01 | -1.13 -1.14", "As3 | -1.71 1.71 -0.68 | -0.04 0.04 0.03 | 0.00 0.00 | -1.16 -1.14", "Ga2 | 2.50 0.57 -2.07 | -0.12 -0.06 -0.14 | 0.00 0.12 | 0.57 0.58", "Ga3 | -0.57 -2.51 -2.07 | 0.06 0.12 -0.14 | 0.00 0.13 | 0.57 0.58", "Ga4 | 2.69 -2.69 0.97 | -0.28 0.27 -0.17 | 0.00 0.01 | 0.72 0.55", "As4 | 3.91 1.94 -0.69 | -0.10 -0.10 -0.03 | 0.00 0.06 | -0.80 -0.79", "As5 | -1.94 -3.92 -0.69 | 0.10 0.09 -0.03 | 0.00 0.06 | -0.80 -0.79", "As6 | 3.85 -0.94 2.13 | 0.02 -0.07 0.04 | 0.00 0.01 | -0.80 -0.81", "As7 | 0.94 -3.85 2.13 | 0.07 -0.02 0.04 | 0.00 0.01 | -0.80 -0.81", "As8 | 3.86 -3.86 -0.77 | -0.03 0.03 0.10 | 0.00 0.00 | -0.80 -0.81", "Ga5 | 5.27 -2.42 3.55 | 0.01 0.00 0.02 | 0.00 0.00 | 0.80 0.81", "Ga6 | 2.42 -5.27 3.55 | 0.00 -0.01 0.02 | 0.00 0.00 | 0.80 0.81"]}, "curves_in_HSE06": {"columns": "x | Q in u½Å | the cell's energy in eV above its own minimum, of Be_Ga–Ga_As(+1) | of Be_Ga–Ga_As(0). Brackets mark a point that the curve leaves out, as one charge's electrons are changing their state there or before it, and a dash one that wasn't obtained.", "points": ["-1.46 | -11.61 | 2.641 | –", "-1.11 | -8.84 | 1.424 | –", "-0.76 | -6.07 | 0.626 | –", "-0.41 | -3.28 | 0.169 | (1.141)", "0.00 | 0.00 | 0.000 | (0.795)", "0.17 | 1.32 | 0.024 | 0.602", "0.33 | 2.65 | 0.089 | 0.420", "0.50 | 3.97 | 0.188 | 0.281", "0.67 | 5.30 | (0.260) | 0.208", "0.83 | 6.62 | (0.117) | 0.119", "1.00 | 7.94 | (-0.029) | 0.000", "1.19 | 9.44 | (0.146) | 0.216", "1.30 | 10.36 | (0.538) | 0.639", "1.43 | 11.35 | (1.310) | 1.447", "1.55 | 12.27 | (2.484) | 2.657"]}, "host_crystal": {"primitive_cell_Å": ["2.8340 -2.8341 0.0000", "-2.8340 0.0000 -2.8340", "2.8340 2.8341 0.0000"], "supercell_matrix": [[3, 6, 3], [3, 0, 3], [3, 0, -3]], "nearest_image_Å": 17, "means_over_directions_in_r²SCAN": {"optical_permittivity": 11.67, "static_permittivity": 13.6, "mean_longitudinal_optical_phonon_meV": 36}, "masses_of_one_band_and_valley_in_HSE06": {"electron": {"density_of_states": 0.061, "harmonic_mean": 0.061}, "hole": {"density_of_states": 0.58, "harmonic_mean": 0.13}}}, "notes_on_the_results": {"notes_with_values_in_HSE06_unless_they_name_another_method": ["In the search for starts Be_Ga–Ga_As(+1) had another spin within 0.1 eV, so its spin is undecided.", "In HSE06, DD-r²SCAN and r²SCAN the level lies outside the gap, so one of the two charges would give up its carrier to a band.", "In HSE06 and r²SCAN the level stops moving along the line before it reaches the conduction band. An excited state, which an extended curve may follow, or other motions could still take it there, so this doesn't show that electrons are captured slowly.", "In HSE06 and r²SCAN the carrier changes its orbital on the defect between the minima. The curves keep to one orbital, so barriers beyond that change are less sure.", "In HSE06, DD-r²SCAN and r²SCAN an atom moves by over 0.6 Å, so one straight vibration describes the change only roughly.", "In HISS an atom ended over 0.25 Å from its start, so the values are for another structure than HSE06's.", "In HISS the two states didn't keep one localised orbital and their own minima along the line, so there are no curves.", "In this host bonds that should be equal can come out slightly unequal. "]}, "run_times": ["HSE06 relaxation and search for lower electronic states in our DFT code, 3 runs (216 atoms): 30 to 74 s each on one H100.", "HSE06 in our DFT code: both charges' relaxations, the points of both curves, and the searches for lower electronic states (216 atoms): 272 s on one H100.", "HSE06 relaxation of the perfect supercell, and band edges in the primitive cell, in our DFT code (216 atoms): 13 s on one H200.", "HSE06 electron–phonon couplings with the band edges in our DFT code (216 atoms): 81 s on one H100.", "DD-r²SCAN in our DFT code: both charges' relaxations, the points of both curves, and the searches for lower electronic states (216 atoms): 388 s on one H100.", "DD-r²SCAN relaxation of the perfect supercell, and band edges in the primitive cell, in our DFT code (216 atoms): 17 s on one H100.", "HISS in our DFT code: both charges' relaxations, the points of both curves, and the searches for lower electronic states (216 atoms): 356 s on one H100.", "HISS relaxation of the perfect supercell, and band edges in the primitive cell, in our DFT code (216 atoms): 24 s on one H100.", "r²SCAN in our DFT code: both charges' relaxations, the points of both curves, and the searches for lower electronic states (216 atoms): 2,198 s on 32 vCPUs (Intel Xeon 6975P-C).", "r²SCAN relaxation of the perfect supercell, and band edges in the primitive cell, in our DFT code (216 atoms): 34 s on 32 vCPUs (AMD EPYC)."]}